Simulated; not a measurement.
{"formula": "BaBS3", "space_group": "P1", "property": "electric field gradients and quadrupole couplings", "method": {"name": "r²SCAN+rVV10", "program": "dft", "known_error": "In our tests on 74 crystals, 83 quadrupole couplings of various elements lay typically 10% from the measured ones, and within 25% four times in five, though small ones can be far off."}, "notes": ["The gradients are for atoms at rest. Vzz is the tensor's principal value of largest size. A coupling is the size of eQVzz/h, for the isotope's tabulated quadrupole moment Q (Stone, IAEA, INDC(NDS)-0833, 2021). A site's number counts its element's sites in the structure's order.", "The remaining notes are on the crystal's structure and ground state.", "The gap in r²SCAN+rVV10 is typically 20 to 30% too narrow, by our tests."], "caution": "Some of these results are doubtful; see the notes after them.", "values": {"sites": {"Ba1": {"Vzz_1e21_V_per_m2": 5.34, "asymmetry": 0.87, "isotope": "137Ba", "quadrupole_coupling_size_MHz": 30.5, "highest_NQR_line_MHz": 17.1}, "Ba2": {"Vzz_1e21_V_per_m2": 7.71, "asymmetry": 0.4, "isotope": "137Ba", "quadrupole_coupling_size_MHz": 44.0, "highest_NQR_line_MHz": 22.6}, "B1": {"Vzz_1e21_V_per_m2": 2.26, "asymmetry": 0.35, "Vzz_axis": "at 89° to its shortest bond (to S)", "isotope": "11B", "quadrupole_coupling_size_MHz": 2.22, "highest_NQR_line_MHz": 1.13}, "B2": {"Vzz_1e21_V_per_m2": 2.45, "asymmetry": 0.31, "Vzz_axis": "at 89° to its shortest bond (to S)", "isotope": "11B", "quadrupole_coupling_size_MHz": 2.4, "highest_NQR_line_MHz": 1.22}, "S1": {"Vzz_1e21_V_per_m2": 9.7, "asymmetry": 0.32, "isotope": "33S", "quadrupole_coupling_size_MHz": 16.3, "highest_NQR_line_MHz": 8.28}, "S2": {"Vzz_1e21_V_per_m2": 8.97, "asymmetry": 0.87, "isotope": "33S", "quadrupole_coupling_size_MHz": 15.1, "highest_NQR_line_MHz": 8.42}, "S3": {"Vzz_1e21_V_per_m2": -8.91, "asymmetry": 0.85, "isotope": "33S", "quadrupole_coupling_size_MHz": 14.9, "highest_NQR_line_MHz": 8.32}, "S4": {"Vzz_1e21_V_per_m2": -8.65, "asymmetry": 0.78, "isotope": "33S", "quadrupole_coupling_size_MHz": 14.5, "highest_NQR_line_MHz": 7.96}, "S5": {"Vzz_1e21_V_per_m2": 28.3, "asymmetry": 0.09, "isotope": "33S", "quadrupole_coupling_size_MHz": 47.5, "highest_NQR_line_MHz": 23.8}, "S6": {"Vzz_1e21_V_per_m2": 20.9, "asymmetry": 0.5, "isotope": "33S", "quadrupole_coupling_size_MHz": 35.1, "highest_NQR_line_MHz": 18.3}}}, "structure": {"cell": {"a": 4.38, "b": 6.617, "c": 9.372, "alpha": 70.56, "beta": 78.41, "gamma": 89.7}, "sites": [["Ba", "1a", 0, 0, 0], ["Ba", "1a", 0.2081, 0.6814, 0.5655], ["B", "1a", 0.2783, 0.3272, 0.232], ["B", "1a", 0.5497, 0.592, 0.8777], ["S", "1a", 0.3848, 0.5874, 0.0752], ["S", "1a", 0.42, 0.0743, 0.2376], ["S", "1a", 0.5927, 0.3672, 0.8095], ["S", "1a", 0.638, 0.8687, 0.751], ["S", "1a", 0.8134, 0.6377, 0.3421], ["S", "1a", 0.9913, 0.3358, 0.3994]], "relaxed_in": "r²SCAN+rVV10", "starting_structure": "a calculated one from the Alexandria database"}, "ground_state": {"method": "r²SCAN+rVV10", "program": "dft", "energy_above_hull_meV_per_atom": 54, "magnetic_order": "none"}, "notes_on_the_results": {"notes": ["By Löwdin's projections, B1's p orbital along the axis of Vzz holds 0.63 electrons, and the two across it 0.83 each on average; B2's p orbital along the axis of Vzz holds 0.64 electrons, and the two across it 0.84 each on average. These counts move charge from anions to cations, so they compare only between sites with like neighbours, and to about 0.03 electron. In our tests such counts followed large changes of a gradient, but not always those of about 10%.", "Where the asymmetry is near 1, Vzz's sign and axis say little."]}, "run_times": {"this_property": ["r²SCAN+rVV10 single point with electric field gradients (10 atoms, 160 k-points): 14 s on 16 vCPUs (AMD EPYC).", "r²SCAN+rVV10 single point (10 atoms, 160 k-points): 18 s on 16 vCPUs (AMD EPYC).", "Together these used 8.5 vCPU-minutes."]}}